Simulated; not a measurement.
{"formula": "BeSb2", "space_group": "C2/c", "property": "electronic permittivity and Born charges", "method": {"name": "HSE06 perturbation theory, with the ions held, on the structure from r²SCAN+rVV10", "program": "dft", "known_error": "In our tests of HSE06 on 19 crystals without moments, the electronic permittivity was typically 2% from the measured one, and at worst 35% too low."}, "notes": ["The structure's stability wasn't tested in HSE06.", "The remaining notes are on the crystal's structure and ground state.", "The ground state's two gaps alone don't show whether spin–orbit coupling has inverted the bands.", "With spin–orbit coupling a gap in r²SCAN+rVV10 is usually too narrow, unless the bands are inverted, so it needn't be nearer the real one than the gap without."], "caution": "Some of these results are doubtful; see the notes after them.", "structure": {"cell": {"a": 11.875, "b": 11.871, "c": 9.287, "beta": 108.6}, "sites": [["Be", "8f", 0.082, 0.1866, 0.0787], ["Be", "8f", 0.1683, 0.4377, 0.4183], ["Sb", "4e", 0, 0.0816, 0.25], ["Sb", "4e", 0, 0.5428, 0.25], ["Sb", "8f", 0.0786, 0.3123, 0.5604], ["Sb", "8f", 0.1726, 0.0617, 0.9423], ["Sb", "8f", 0.2299, 0.3127, 0.2469]], "relaxed_in": "r²SCAN+rVV10", "starting_structure": "a guess, made by putting other elements into another crystal's structure, and relaxing or resizing it with learned potentials"}, "values": {"electronic_permittivity": null, "refractive_index": null, "principal_refractive_indices": null, "birefringence": null, "reflectance_below_the_gap": null, "electronic_polarisability_Å3_per_formula_unit": null, "electronic_permittivity_tensor": null, "born_charges_e": null}, "ground_state": {"method": "r²SCAN+rVV10", "program": "dft", "energy_above_hull_meV_per_atom": 7, "magnetic_order": "none"}, "notes_on_the_results": {"notes": ["The numbers that follow are only as calculated, and are too unsure to count as results. The response to a field didn't converge with the k-points of our usual mesh, and no finer one was run.", "Electronic permittivity ε∞, with the ions held: 11.99 along b, and from 11.71 to 11.98 in the plane of a and c, with a mean of 11.89. Well below the gap and above the vibrations, the mean gives a refractive index of 3.449, and the birefringence is 0.040.", "Born charges in e, as means over directions, with their range over an element's sites: Be +0.29 to +0.31, Sb −0.26 to −0.01.", "Where the gap without exact exchange is narrow or closed, as it is here, HSE06's electronic permittivity can be far off.", "Spin–orbit coupling more than halves the gap in r²SCAN+rVV10, so these values, which leave it out, may be far off.", "The remaining notes are on the crystal's structure and ground state.", "In r²SCAN+rVV10, a gap as narrow as this crystal's is often half the real one, or less."]}, "run_times": {"this_property": ["HSE06 single point (24 atoms, 18 k-points): 56 s on 16 vCPUs (Intel Xeon).", "HSE06 DFPT permittivity and Born charges with their ground state (24 atoms, 18 k-points): 41 min on 32 vCPUs (Intel Xeon).", "Together these used 22 vCPU-hours."]}}